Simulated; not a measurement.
{"formula": "CoRuSe4", "space_group": "P2_1/c", "property": "plasma frequency and Fermi velocity", "method": {"name": "r²SCAN", "program": "The DFT code and BoltzTraP2 26.3.1", "known_error": "In our tests on 28 metals, its plasma frequencies missed the measured ones by 13% in the median and were mostly too high, most of all in the magnets Fe and FeSn, at 1.7 and 2.6 times the measured."}, "notes": ["BoltzTraP2 interpolated the bands from 1952 irreducible k-points. The sums over the Fermi surface are at 300 K, without spin–orbit coupling. The plasma frequency is Drude's, unscreened. All electrons are taken to have one mean free path λ, which isn't calculated. Correlations that make electrons heavier are left out.", "These are the figures of the magnetic order that is given, and can change much with that order.", "The remaining notes are on the crystal's structure and ground state.", "Without a U, r²SCAN can turn an insulating sulfide or selenide with moments into a metal, as r²SCAN did GaV₄S₈ in our tests, though most such metals had no gap in HSE06 either.", "r²SCAN can give a metal moments that are too large, or that the real one lacks, and can choose the wrong order."], "caution": "Some of these results are doubtful; see the notes after them.", "values": {"plasma_frequency_eV": 1.35, "rms_fermi_velocity_1e5_m_per_s": 2.11, "resistivity_times_mean_free_path_1e-16_ohm_m2": 62.8, "lowest_plasma_frequency_eV": 0.96, "highest_plasma_frequency_eV": 1.65, "resistivity_times_mean_free_path_along_best_axis_1e-16_ohm_m2": 44.1, "resistivity_times_mean_free_path_along_worst_axis_1e-16_ohm_m2": 109, "spin_polarisation_of_current_percent": 96}, "structure": {"cell": {"a": 5.91, "b": 5.949, "c": 5.965, "beta": 90.54}, "sites": [["Co", "2a", 0, 0, 0], ["Ru", "2d", 0.5, 0, 0.5], ["Se", "4e", 0.1171, 0.1204, 0.617], ["Se", "4e", 0.3786, 0.6184, 0.6184]], "relaxed_in": "r²SCAN", "starting_structure": "a calculated one, made by putting other elements into a structure from the Materials Project or the Crystallography Open Database and relaxing it with the learned potential PET-OMat"}, "ground_state": {"method": "r²SCAN", "program": "dft", "energy_above_hull_meV_per_atom": 22, "magnetic_order": "ferromagnetic"}, "notes_on_the_results": {"notes": ["The plasma frequency is 1.65 eV along b, 1.35 at 13° from c and 0.96 at 13° from the normal to the bc plane, with a root mean square of 1.35.", "The resistivity times λ is 44.1 × 10⁻¹⁶ Ω m² along b, 62.7 at 15° from c and 109 at 15° from the normal to the bc plane, with a harmonic mean of 62.8.", "The mean plasma frequency is 1.34 eV for the majority spin and 0.20 eV for the minority spin, which add in squares. In these sums the two spins have 0.27 and 0.00 states per eV and atom. With one relaxation time, the current's spin polarisation is 96%, in favour of the majority spin.", "In this method it has few carriers, whose number rests on a slight overlap of the bands, so these figures are only rough."]}, "run_times": {"this_property": ["r²SCAN single point with band energies, 10 runs (12 atoms, 432 k-points, spin-polarised): from 43 s (bands at 109 k-points) to 97 s (bands at 320 k-points) on 16 vCPUs (AMD EPYC), summing to 11 min.", "BoltzTraP2, band interpolation and Boltzmann transport, 4 runs (12 atoms, 5 bands): from 2 s (109 irreducible k-points) to 16 s (1,952 irreducible k-points) on 4 vCPUs (AMD EPYC), summing to 24 s.", "Together these used 3.0 vCPU-hours."]}}